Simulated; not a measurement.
{"material": "perovskite SrTiO₃ with 1 Ga for Ti and 1 F for O in 8 formula units, in the lowest arrangement found, stress-free", "wanted": "its permittivity, soft modes and gap, as a capacitor's dielectric", "series": ["perovskite SrTiO₃ with 1 M for Ti and 1 F for O in 8 formula units, in the lowest arrangement found, stress-free: M changes", "perovskite SrTiO₃ with 1 Ga for Ti in 8 formula units, made neutral, in the lowest arrangement found, stress-free: what makes it neutral changes", "perovskite SrTiO₃ with n times 1 Ga for Ti and 1 F for O, in the lowest arrangement found, stress-free: the share changes", "perovskite ATiO₃ with 1 Ga for Ti and 1 F for O in 8 formula units, in the lowest arrangement found, stress-free: A changes", "perovskite SrMO₃ with 1 Ga for M and 1 F for O in 8 formula units, in the lowest arrangement found, stress-free: M changes"], "method": "Plane-wave PAW DFT in VASP 6.6.1 (a patched build, r10), at 0 K and without spin, in a neutral periodic cell, Sr₈Ti₇GaO₂₃F. It has a cutoff of 600 eV, mostly the GW potentials, a correction for Pulay stress, and 8 k-points, moved a quarter of a step off Γ. The learned potential PET-MAD relaxed all 3 distinct arrangements of the added and missing atoms. It then searched for distortions from 40 shaken starts, and PBEsol relaxed its lowest 3 minima and went on from the lowest. Each functional relaxed the atoms and the lattice itself, and went on downhill wherever a vibration at Γ was unstable, alone or with a strain, whose stiffness was taken from the learned potential. So only distortions with this cell's period were tried. Force constants are by central differences: along all 117 directions in PBEsol, and along the soft and polar ones (20 in r²SCAN+rVV10 and 28 in the LDA) in the others, with PBEsol's between the rest. Optical permittivities and Born charges are by perturbation theory, which VASP doesn't have for meta-GGAs. So each permittivity that is labelled r²SCAN+rVV10 has that functional's structure and forces, but PBEsol's optical part and Born charges on that structure. For fields of 1 MV/cm, the atoms are relaxed at fixed strain under the field's forces on their zero-field Born charges, with the symmetry that the field leaves. Gaps are on a finer mesh through Γ. A hybrid's is for the r²SCAN+rVV10 structure, as PBEsol's gap there plus the hybrid's change from it on a coarse mesh. The dielectric-dependent hybrid is PBE0 with its share of exact exchange set to 1 over PBEsol's mean optical permittivity there. In r²SCAN+rVV10 the force on an atom of Ga has a numerical ripple as it crosses the real-space grid. That was measured by sliding the whole crystal rigidly, at one k-point, and taken off the force constants, though some of it remains in the structure and in the values in a field. ", "definitions": "Permittivities are relative and at fixed strain, for one domain with classical ions at 0 K, and have no part from moving walls, hopping defects or carriers. a, b and c are the conventional axes of the ideal perovskite structure, as this cell deforms them. Where it shears them, values along a, b and c are along the three perpendicular directions that lie nearest to them. A mean is a third of the trace. A numerical range is for every force constant being 0.1 eV/Å² stiffer or softer, and a permittivity is given as over a value where a direction that carries a dipole is too flat to resolve. The permittivity between two fields is the change in electric displacement over the change in field, each applied to the relaxed cell. An axis's soft mode is the lowest transverse vibration that gives at least a tenth of the ions' permittivity along it, or else the one that gives most. Where several give about a tenth, a slight change in the forces can change which that is. A negative frequency is an imaginary one. A polar distortion is one that allows a polarisation which the ions on their ideal sites wouldn't, and may be only a dopant's off-centring. Shifts are from the nearest ideal sites, less the anions' mean shift. Their polarisation has no part from the electrons, and includes that of the atoms that move around a dopant or vacancy, which isn't ferroelectricity. Space groups hold within 0.012 Å, and coordinations are Hoppe's effective ones. A cell's framework is the bonds of the cations on Ti's sites, up to 1.3 times each one's mean length. The cell counts as its phase while it keeps most of the ideal framework's bonds, gains few others, and keeps roughly its shape, so it may be tilted, distorted, or rebuilt around a dopant.", "known_errors": ["Against measurements, where the first method is judged by marks that were set beforehand. In these checks alone, a cell with any polar distortion counts as having a 1/ε of 0, since none of the measured crystals is ferroelectric.", "1/ε of titanates and KTaO₃ at room temperature, in r²SCAN+rVV10, PBEsol and the LDA: 5 values are off by a mean 46%, 61% and 32%, or with signs −43%, −61% and −12% (mark 20%). That misses. Scored again afterwards, with each polar cell's own permittivity: 5 values are off by a mean 36%, 42% and 32%, or with signs −33%, −41% and −12%.", "1/ε of rutile, titanates and BaZrO₃ under 50 K, in r²SCAN+rVV10, PBEsol and the LDA: 6 values are off by a mean 32%, 49% and 31%, or with signs −27%, −49% and −2.7% (mark 20%). That misses.", "1/ε between undoped oxides or their axes, in r²SCAN+rVV10, PBEsol and the LDA: 20 changes are off by 23%, 24% and 26% of their mean size (mark 50%); the sign is right in 20, 20 and 20 of 20 (mark 80%). That passes. Scored again afterwards, with each polar cell's own permittivity: 20 changes are off by 24%, 26% and 26% of their mean size; the sign is right in 20, 19 and 20 of 20.", "1/ε with doping or alloying, in rutile, perovskites and MgO, where Al in rutile has only a sign, in r²SCAN+rVV10, PBEsol and the LDA: 7 changes are off by 132%, 122% and 136% of their mean size (mark 50%); the sign is right in 8, 5 and 7 of 10 (mark 80%). That misses. Scored again afterwards, with each polar cell's own permittivity: 7 changes are off by 62%, 72% and 63% of their mean size; the sign is right in 8, 6 and 7 of 10.", "Whether a crystal, alloy or strained film is ferroelectric when cold, in r²SCAN+rVV10, PBEsol and the LDA: it's right in 17, 15 and 17 of 19 (mark 80%). That passes.", "SrTiO₃'s permittivity between ±1 MV/cm at room temperature, from a fit that is probably extrapolated, and which of two directions in rutile a field lowers more, in r²SCAN+rVV10, PBEsol and the LDA: 1 value is off by 39%, 54% and 17%, or with signs 39%, 54% and 17% (mark 30%); the sign is right in 1, 1 and 1 of 1 (mark 100%). That misses.", "Undoped oxides' soft modes at room temperature, in r²SCAN+rVV10, PBEsol and the LDA: 11 values are off by a mean 17%, 27% and 15%, or with signs −14%, −27% and −9% (mark 15%). That misses.", "Undoped oxides' lattice constants at room temperature, in r²SCAN+rVV10, PBEsol and the LDA: 12 values are off by a mean 0.2%, 0.3% and 1.2%, or with signs −0.2%, −0.3% and −1.2% (mark 0.5%). That passes.", "Undoped oxides' optical permittivity, which for the first method is PBEsol's on its structure, in r²SCAN+rVV10, PBEsol and the LDA: 7 values are off by a mean 15%, 16% and 15%, or with signs 15%, 16% and 15% (mark 10%). That misses.", "Undoped oxides' gaps, mostly optical ones, in HSE06, the dielectric-dependent hybrid, r²SCAN+rVV10, PBEsol and the LDA: 18 values are off by a mean 8%, 6%, 29%, 42% and 40%, or with signs −2.6%, 3.0%, −29%, −42% and −40% (mark 10%); 11 changes are off by 38%, 20%, 38%, 48% and 43% of their mean size (mark 50%); the sign is right in 10, 11, 10, 9 and 10 of 11 (mark 80%). That passes.", "Undoped SrTiO₃ is slightly ferroelectric here in r²SCAN+rVV10 and PBEsol, but not in the LDA, so a change that undoes this can raise its permittivity. The real crystal isn't polar even when cold, because of its ions' quantum motion, which is left out here.", "A ferroelectric cell's permittivity is that of one frozen domain. So a dopant or strain that makes it more polar can lower it here, and yet raise it at room temperature, by bringing the Curie point nearer. No such permittivity has a check against measurements.", "A finer k-mesh moved a soft mode's force constant by up to 0.1 eV/Å² in rutile, anatase and SrTiO₃, which is about 3% of a permittivity of 100, and 30% of one of 1,000. Equivalent axes can differ by as much. Four cases were repeated whole on finer meshes, which moved their gaps by under 1%.", "In the first 63 repeats in Quantum ESPRESSO, with other potentials, PBEsol's 1/ε differed by a median 3%. Soft crystals differed more: KTaO₃'s permittivity was about 330 here and 2,500 there, and BaO's 109 and 75.", "A doped cell is one arrangement, and not an average over them. So the arrangement, and the cell's shape, can decide the sign of a change, and of a trend with the share.", "The learned potential slightly favours polar forms. Of the first 135 cells that were searched again from another seed, two ended lower, by 1 and 4 meV per formula unit. "], "doubts": ["Some of these results are doubtful; see the notes after them."], "static_permittivity_along_a_b_c": {"r²SCAN+rVV10": [262, 110, 233], "PBEsol": [332, 85.3, 287], "LDA": [159, 186, 160]}, "mean_static_permittivity": {"r²SCAN+rVV10": 201, "PBEsol": 235, "LDA": 168}, "optical_permittivity_along_a_b_c": {"PBEsol on the r²SCAN+rVV10 structure": [5.87, 5.58, 5.85], "PBEsol": [5.86, 5.51, 5.82], "LDA": [5.9, 5.68, 5.86]}, "along a (the most polarisable axis in PBEsol)": {"static_permittivity's_numerical_range": {"r²SCAN+rVV10": [229, "no upper bound"], "PBEsol": [275, "no upper bound"], "LDA": [148, 182]}, "permittivity_between_fields_of_±1_MV_per_cm": {"r²SCAN+rVV10": 143, "PBEsol": 156, "LDA": 117}, "polarisation_gained_in_each_field_uC_per_cm2": {"r²SCAN+rVV10": [12.61, 12.61], "PBEsol": [13.74, 13.74], "LDA": [10.26, 10.26]}, "energy_stored_in_each_field_J_per_cm3": {"r²SCAN+rVV10": [5.02, 5.02], "PBEsol": [5.48, 5.48], "LDA": [4.5, 4.5]}}, "soft_mode_along_a_b_c_per_cm": {"r²SCAN+rVV10": [86, 120, 87], "PBEsol": [40, 120, 76], "LDA": [102, 95, 103]}, "its_share_of_the_ions'_permittivity": {"r²SCAN+rVV10": [0.75, 0.66, 0.79], "PBEsol": [0.14, 0.2, 0.87], "LDA": [0.18, 0.6, 0.44]}, "the_cell's_lowest_and_highest_optical_vibration_per_cm": {"PBEsol": [22, 823]}, "gap_eV": {"r²SCAN+rVV10": 2.27, "PBEsol": 1.91, "LDA": 1.91, "HSE06": 3.4, "dielectric-dependent hybrid": 3.45}, "dielectric-dependent_hybrid's_share_of_exact_exchange": 0.174, "space_group": {"r²SCAN+rVV10": "Pm, with a polar distortion", "PBEsol": "Pm, with a polar distortion", "LDA": "Pm, with a polar distortion"}, "a_b_c_A": {"r²SCAN+rVV10": [3.896, 3.918, 3.88], "PBEsol": [3.896, 3.915, 3.869], "LDA": [3.867, 3.865, 3.833]}, "angles_deg": {"r²SCAN+rVV10": [90.0, 90.0, 90.0], "PBEsol": [90.0, 90.0, 90.0], "LDA": [90.0, 90.0, 90.0]}, "volume_per_formula_unit_A3": {"r²SCAN+rVV10": 59.22, "PBEsol": 59.03, "LDA": 57.29}, "mean_polar_shift_of_Ti_along_a_b_c_A": {"r²SCAN+rVV10": [0.0, 0.077, -0.007], "PBEsol": [0.0, 0.09, -0.011], "LDA": [0.0, 0.051, -0.006]}, "polarisation_of_the_ions'_shifts_by_formal_charges_uC_per_cm2": {"r²SCAN+rVV10": 9.2, "PBEsol": 11.2, "LDA": 6.0}, "mean_angle_at_the_anions_that_join_octahedra_deg": {"r²SCAN+rVV10": 172.5, "PBEsol": 170.4, "LDA": 170.1}, "what_explains_them_in_r²SCAN+rVV10": {"by_element": {"Sr": {"mean_bond_A": 2.737, "shortest_bond_A": 2.605, "coordination": 11.5, "largest_shift_A": 0.08, "mean_PBEsol_born_charge_along_a_b_c_e": [2.55, 2.59, 2.51]}, "Ti": {"mean_bond_A": 1.945, "shortest_bond_A": 1.797, "coordination": 5.9, "largest_shift_A": 0.16, "mean_PBEsol_born_charge_along_a_b_c_e": [6.95, 6.47, 6.94]}, "Ga": {"mean_bond_A": 1.96, "shortest_bond_A": 1.918, "coordination": 5.9, "largest_shift_A": 0.06, "mean_PBEsol_born_charge_along_a_b_c_e": [4.37, 3.53, 4.35]}, "O": {"largest_shift_A": 0.21, "mean_PBEsol_born_charge_along_a_b_c_e": [-3.13, -2.92, -3.12]}, "F": {"largest_shift_A": 0.2, "mean_PBEsol_born_charge_along_a_b_c_e": [-1.41, -2.36, -1.39]}}, "framework's_bonds": {"ideal": 48, "lost": 0, "new": 0}, "valence_edge": {"over_the_mean_potential_at_the_oxygen_cores_eV": 122.32, "elements'_shares": {"O": 0.98}}, "conduction_edge": {"over_the_mean_potential_at_the_oxygen_cores_eV": 124.58, "elements'_shares": {"Ti": 0.96}}}, "changes": {"from": "perovskite SrTiO₃, stress-free", "1000 over the mean static permittivity": {"r²SCAN+rVV10": 3.5, "PBEsol": 1.2, "LDA": 4.4, "methods_agree_on_the_sign": "yes"}, "the permittivity between fields of ±1 MV/cm along the most polarisable axis": {"r²SCAN+rVV10": -96.0, "PBEsol": -111.0, "LDA": -78.0, "methods_agree_on_the_sign": "yes"}, "the gap, in eV": {"r²SCAN+rVV10": -0.11, "PBEsol": -0.21, "LDA": -0.07, "HSE06": -0.09, "dielectric-dependent hybrid": 0.03, "methods_agree_on_the_sign": "no"}}, "r²SCAN+rVV10_structure": {"cell_A": [[7.793, 0.0, 0.0], [0.0, 7.835, -0.001], [0.0, -0.001, 7.759]], "fractional_positions": {"Sr": "0.9980 0.0002 0.0011; 0.9989 0.0001 0.4993; 0.9988 0.5066 0.0015; 0.9964 0.5066 0.4973; 0.5020 0.0002 0.0011; 0.5011 0.0001 0.4993; 0.5012 0.5066 0.0015; 0.5036 0.5066 0.4973", "Ti": "0.2500 0.2546 0.2503; 0.2500 0.2672 0.7473; 0.2500 0.7569 0.2498; 0.7500 0.2547 0.2492; 0.7500 0.2541 0.7500; 0.7500 0.7553 0.2501; 0.7500 0.7565 0.7494", "Ga": "0.2500 0.7391 0.7487", "O": "0.2500 0.2660 0.9982; 0.0000 0.2475 0.2506; 0.2500 0.9983 0.2285; 0.2500 0.2204 0.5027; 0.0023 0.2426 0.7507; 0.2500 0.7295 0.0008; 0.9992 0.7470 0.2502; 0.2500 0.4955 0.2716; 0.2500 0.7735 0.4994; 0.9993 0.7519 0.7503; 0.2500 0.4955 0.7247; 0.7500 0.2307 0.0004; 0.5000 0.2475 0.2506; 0.7500 0.9975 0.2659; 0.7500 0.2645 0.5004; 0.4977 0.2426 0.7507; 0.7500 0.9986 0.7338; 0.7500 0.7636 0.0010; 0.5008 0.7470 0.2502; 0.7500 0.4973 0.2341; 0.7500 0.7312 0.4993; 0.5007 0.7519 0.7503; 0.7500 0.4957 0.7663", "F": "0.2500 0.9988 0.7760"}}, "notes_on_the_results": {"doubts": ["In r²SCAN+rVV10 and PBEsol a vibration that carries a dipole is so soft that the static permittivity along a (the most polarisable axis in PBEsol) is uncertain by more than 20%.", "In r²SCAN+rVV10, PBEsol and the LDA the cell is polar, so its permittivity may be a frozen ferroelectric's, and far from that at room temperature.", "In r²SCAN+rVV10 and PBEsol a vibration is so flat that the space group, and the directions of any tilts or polarisation, aren't settled."]}, "run_times": ["a search with the learned potential PET-MAD (40 atoms): 308 s on 16 vCPUs (AMD EPYC).", "PBEsol relaxation in VASP, 5 runs (40 atoms): 415 to 1,216 s each on 32 vCPUs (AMD EPYC).", "PBEsol forces on displaced atoms in VASP, 8 runs (40 atoms): 1,248 to 2,294 s each on 32 vCPUs (AMD EPYC, Intel Xeon).", "r²SCAN+rVV10 relaxation in VASP, 2 runs (40 atoms): 1,103 to 1,297 s each on 32 vCPUs (AMD EPYC, Intel Xeon).", "PBEsol permittivity and Born charges by perturbation theory in VASP, 2 runs (40 atoms): 1,823 to 2,198 s each on 32 vCPUs (AMD EPYC).", "r²SCAN+rVV10 forces on displaced atoms in VASP, 6 runs (40 atoms): 690 to 1,430 s each on 32 vCPUs (AMD EPYC, Intel Xeon).", "r²SCAN+rVV10 forces on a crystal that slides across the grid in VASP (40 atoms): 1,420 s on 16 vCPUs (Intel Xeon).", "r²SCAN+rVV10 relaxation under constant forces in VASP, 3 runs (40 atoms): 1,362 to 1,921 s each on 32 vCPUs (AMD EPYC).", "r²SCAN+rVV10 levels on a fine mesh in VASP (40 atoms): 945 s on 32 vCPUs (AMD EPYC).", "PBEsol relaxation under constant forces in VASP (40 atoms): 1,063 s on 32 vCPUs (AMD EPYC).", "PBEsol levels on a fine mesh in VASP, 2 runs (40 atoms): 416 to 669 s each on 32 vCPUs (AMD EPYC, Intel Xeon).", "LDA relaxation in VASP (40 atoms): 673 s on 32 vCPUs (AMD EPYC).", "LDA forces on displaced atoms in VASP, 5 runs (40 atoms): 228 to 1,181 s each on 32 vCPUs (AMD EPYC).", "LDA permittivity and Born charges by perturbation theory in VASP (40 atoms): 2,046 s on 32 vCPUs (Intel Xeon).", "LDA relaxation under constant forces in VASP (40 atoms): 388 s on 32 vCPUs (Intel Xeon).", "LDA levels on a fine mesh in VASP (40 atoms): 886 s on 32 vCPUs (AMD EPYC).", "HSE06 single point in VASP (40 atoms): 1,014 s on 32 vCPUs (Intel Xeon).", "dielectric-dependent hybrid single point in VASP (40 atoms): 1,309 s on 32 vCPUs (AMD EPYC)."]}